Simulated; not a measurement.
{"material": "amorphous Ta₀.₉Ti₀.₁O₂.₄₅ on GaN", "family": "amorphous insulators on GaN and silicon carbide", "design": {"channel": "GaN", "host": "Ta", "guest": "Ti", "share": 0.1, "nitrogen": 0}, "what": "one cell of amorphous Ta₀.₉Ti₀.₁O₂.₄₅", "formula": "Ta26Ti3O71", "method": "Quenched from the melt with the learned potential PET-MAD, which also gave the vibrations, and relaxed with its cell in r²SCAN (our DFT code). The gap with vibrations is from one snapshot, so its difference from the gap at rest is noisy. A gap is at Γ. It passes over one filled level for every 20 anions, and up to as many empty ones that are spread over fewer than ten atoms. The optical permittivity is from r²SCAN in VASP.", "check_against_measurements": {"summary": "Barriers for holes were compared with 18 photoemission values from three groups, mostly of simple oxides on GaN. A change of insulator within one group's values was 0.63 eV off, against 1.03 eV for predicting no change, but among the metal oxides alone it was hardly better than predicting no change. Barriers for electrons failed the same check (1.6 eV off, no better than no change), and oxynitrides, the interface's own dipole and the other properties are unchecked.", "properties": {"barrier for holes": {"bar": "missed, with an error in a change of 0.63 eV, where 0.5 was allowed and predicting no change gives 1.03", "least_change_taken_as_resolved": "0.65 eV"}}, "failed": {"barrier for electrons": "an error in a change of 1.63 eV, against a bar of 0.50 and 1.60 for predicting no change"}}, "known_limit": "Against 12 measured cases on GaN and SiC, ten of this method's conduction edges were within about 0.8 eV, as often high as low. MgO's was about 3 eV too low, and that of an oxide of Al and Ti 1.5 eV too high. So a change in the barrier for electrons between insulators was no better than predicting none.", "caveats": ["By our own rule, a cell is partly crystallised if its cations' strongest Bragg peak is over half a perfect crystal's. Glassy ones have 0.15 to 0.4 of it, and some lie between.", "The hybrid's gaps of these glasses can miss those of real films by about 2 eV either way. Silica's is 9.9 eV against a measured 8.9 (Afanas'ev and Stesmans, 2000), and MgO's barriers on GaN are 2.3 eV for holes and 0.1 for electrons, against a measured 1.2 and 2.8 (Supardan and colleagues, 2019)."], "quench_ps": 13.8, "partly_crystallised": false, "density_g_cm3": 6.757, "optical_permittivity_zz": 4.157, "gap_ev": {"r2scan": 3.915, "hse06": 4.905, "dielectric_dependent_pbe0": 5.582, "dielectric_dependent_pbe0_with_vibrations": 5.352}, "cations": {"Ta": {"anions_around": 5.577, "median_bond_angstrom": 1.947}, "Ti": {"anions_around": 5.333, "median_bond_angstrom": 1.879}}, "largest_force_left_ev_angstrom": 0.031, "structure_from_learned_potential": {"lattice_angstrom": [[11.492, 0.0, 0.0], [0.0, 11.492, 0.0], [0.0, 0.0, 11.492]], "sites_fractional": [["O", 0.3258, 0.4136, 0.9327], ["Ta", 0.9425, 0.9004, 0.4724], ["Ta", 0.7816, 0.7431, 0.6748], ["O", 0.4846, 0.2402, 0.8375], ["Ta", 0.1334, 0.9629, 0.2345], ["O", 0.1077, 0.2341, 0.683], ["O", 0.7988, 0.6133, 0.5606], ["Ta", 0.7933, 0.1947, 0.7739], ["O", 0.6674, 0.7075, 0.3881], ["O", 0.5926, 0.9258, 0.4538], ["Ta", 0.6664, 0.0331, 0.5725], ["O", 0.1385, 0.8261, 0.1334], ["O", 0.9203, 0.1032, 0.7525], ["O", 0.2409, 0.1812, 0.8971], ["O", 0.8617, 0.8477, 0.0341], ["Ta", 0.2918, 0.7645, 0.4443], ["O", 0.7214, 0.3776, 0.4138], ["O", 0.8944, 0.1811, 0.3319], ["Ta", 0.489, 0.6674, 0.7998], ["O", 0.7428, 0.1841, 0.6168], ["O", 0.8869, 0.5383, 0.9121], ["Ta", 0.7067, 0.8427, 0.0838], ["O", 0.9351, 0.6325, 0.1229], ["O", 0.5693, 0.531, 0.5132], ["O", 0.9228, 0.8112, 0.612], ["O", 0.1465, 0.1197, 0.2979], ["O", 0.5802, 0.7404, 0.1567], ["O", 0.425, 0.5599, 0.705], ["O", 0.8909, 0.2834, 0.9404], ["Ta", 0.0859, 0.0758, 0.6951], ["O", 0.3361, 0.8543, 0.5676], ["O", 0.3291, 0.6004, 0.488], ["O", 0.998, 0.9424, 0.3158], ["O", 0.729, 0.6778, 0.0232], ["O", 0.9121, 0.7536, 0.3973], ["O", 0.6909, 0.2341, 0.1868], ["Ti", 0.8946, 0.7001, 0.9705], ["O", 0.0774, 0.0442, 0.0804], ["Ta", 0.4216, 0.0923, 0.1931], ["O", 0.8453, 0.7435, 0.82], ["O", 0.3407, 0.3576, 0.6716], ["O", 0.7002, 0.2047, 0.9269], ["O", 0.1278, 0.7349, 0.4805], ["Ti", 0.4195, 0.4908, 0.553], ["Ta", 0.9752, 0.5018, 0.2048], ["O", 0.2884, 0.0311, 0.1261], ["O", 0.0853, 0.4194, 0.7977], ["Ta", 0.5781, 0.8343, 0.3248], ["Ta", 0.6196, 0.574, 0.112], ["O", 0.0579, 0.711, 0.9292], ["Ta", 0.0089, 0.3728, 0.6471], ["O", 0.6771, 0.5361, 0.2541], ["O", 0.0268, 0.519, 0.5743], ["Ta", 0.9863, 0.418, 0.9278], ["O", 0.9784, 0.293, 0.5084], ["O", 0.7222, 0.8933, 0.2346], ["Ta", 0.3393, 0.2959, 0.8176], ["O", 0.6379, 0.6687, 0.7422], ["O", 0.8135, 0.9887, 0.4875], ["O", 0.4023, 0.1068, 0.369], ["O", 0.324, 0.67, 0.9072], ["O", 0.0889, 0.5785, 0.3131], ["Ta", 0.3932, 0.9615, 0.6906], ["Ta", 0.7096, 0.5529, 0.4279], ["O", 0.4997, 0.0502, 0.6123], ["O", 0.2351, 0.8856, 0.3378], ["Ta", 0.3637, 0.5455, 0.0192], ["O", 0.8827, 0.5293, 0.3567], ["Ta", 0.0514, 0.2375, 0.3653], ["Ta", 0.1927, 0.7467, 0.0027], ["O", 0.6681, 0.0684, 0.769], ["Ta", 0.0044, 0.6255, 0.4424], ["Ta", 0.1896, 0.0387, 0.9683], ["Ta", 0.7401, 0.2349, 0.343], ["O", 0.2522, 0.0442, 0.6848], ["O", 0.5029, 0.1394, 0.0581], ["O", 0.5173, 0.5968, 0.952], ["O", 0.8672, 0.3468, 0.7213], ["Ta", 0.5689, 0.0902, 0.911], ["O", 0.6485, 0.1353, 0.4255], ["O", 0.4623, 0.518, 0.1459], ["Ti", 0.7573, 0.3111, 0.0578], ["O", 0.0519, 0.0078, 0.5513], ["O", 0.6683, 0.4329, 0.0289], ["O", 0.6308, 0.952, 0.9854], ["O", 0.1971, 0.2756, 0.4504], ["Ta", 0.3408, 0.2555, 0.3769], ["O", 0.2445, 0.6175, 0.1023], ["O", 0.5045, 0.9589, 0.2231], ["O", 0.2575, 0.8892, 0.9438], ["O", 0.0606, 0.3561, 0.2663], ["O", 0.3596, 0.2619, 0.2168], ["O", 0.4347, 0.0229, 0.8421], ["O", 0.6991, 0.8818, 0.6484], ["O", 0.4332, 0.3633, 0.4495], ["O", 0.8606, 0.3909, 0.1498], ["O", 0.4298, 0.762, 0.3516], ["O", 0.0901, 0.0015, 0.8428], ["O", 0.4474, 0.8178, 0.7575], ["O", 0.0686, 0.4517, 0.0613]]}, "structure_after_r2scan": {"lattice_angstrom": [[11.782, 0.241, 0.364], [0.241, 11.27, 0.158], [0.364, 0.158, 11.093]], "sites_fractional": [["O", 0.3291, 0.428, 0.9535], ["Ta", 0.935, 0.8993, 0.4589], ["Ta", 0.7795, 0.7326, 0.6738], ["O", 0.4897, 0.2454, 0.8388], ["Ta", 0.1401, 0.988, 0.2392], ["O", 0.0629, 0.23, 0.6064], ["O", 0.8115, 0.6018, 0.55], ["Ta", 0.781, 0.1875, 0.7468], ["O", 0.666, 0.702, 0.3869], ["O", 0.5745, 0.9126, 0.4565], ["Ta", 0.6398, 0.0203, 0.5641], ["O", 0.151, 0.8917, 0.0803], ["O", 0.9048, 0.0883, 0.7331], ["O", 0.2566, 0.1923, 0.8994], ["O", 0.861, 0.8415, 0.027], ["Ta", 0.2758, 0.7572, 0.4597], ["O", 0.7333, 0.3661, 0.4279], ["O", 0.9172, 0.1789, 0.4203], ["Ta", 0.4958, 0.6539, 0.7946], ["O", 0.7342, 0.1764, 0.5843], ["O", 0.9238, 0.5314, 0.8952], ["Ta", 0.7066, 0.8304, 0.0793], ["O", 0.9644, 0.6422, 0.1126], ["O", 0.5748, 0.5254, 0.5272], ["O", 0.9149, 0.7987, 0.6009], ["O", 0.1495, 0.1239, 0.3347], ["O", 0.5791, 0.7316, 0.1576], ["O", 0.4441, 0.5185, 0.7333], ["O", 0.9005, 0.2625, 0.9524], ["Ta", 0.0744, 0.0776, 0.6784], ["O", 0.2994, 0.8514, 0.5856], ["O", 0.3326, 0.5967, 0.5191], ["O", 0.9961, 0.9555, 0.2992], ["O", 0.7449, 0.656, 0.0363], ["O", 0.9289, 0.7493, 0.3844], ["O", 0.7633, 0.2225, 0.2145], ["Ti", 0.9103, 0.6961, 0.9644], ["O", 0.0881, 0.1036, 0.0972], ["Ta", 0.4205, 0.0943, 0.1945], ["O", 0.8345, 0.7392, 0.8218], ["O", 0.3347, 0.3506, 0.6675], ["O", 0.7062, 0.1936, 0.9106], ["O", 0.1241, 0.7035, 0.4854], ["Ti", 0.4258, 0.4791, 0.5667], ["Ta", 0.9893, 0.5059, 0.2072], ["O", 0.2947, 0.0461, 0.1208], ["O", 0.0813, 0.3639, 0.8018], ["Ta", 0.5618, 0.8215, 0.3232], ["Ta", 0.6217, 0.5577, 0.1116], ["O", 0.0674, 0.7294, 0.9052], ["Ta", 0.9928, 0.3968, 0.6638], ["O", 0.667, 0.5155, 0.2607], ["O", 0.0065, 0.5589, 0.6396], ["Ta", 0.9943, 0.3985, 0.9548], ["O", 0.996, 0.4078, 0.4892], ["O", 0.7067, 0.8908, 0.229], ["Ta", 0.3493, 0.313, 0.8281], ["O", 0.6457, 0.6436, 0.7398], ["O", 0.7974, 0.9789, 0.47], ["O", 0.3897, 0.109, 0.3735], ["O", 0.3297, 0.6762, 0.8948], ["O", 0.0871, 0.5575, 0.3227], ["Ta", 0.3688, 0.9539, 0.7123], ["Ta", 0.7094, 0.5447, 0.4276], ["O", 0.4769, 0.036, 0.619], ["O", 0.2212, 0.8753, 0.3325], ["Ta", 0.362, 0.5625, 0.036], ["O", 0.875, 0.5368, 0.3394], ["Ta", 0.0577, 0.2592, 0.3987], ["Ta", 0.1973, 0.7694, 0.9691], ["O", 0.6535, 0.0684, 0.7474], ["Ta", 0.9902, 0.6086, 0.4618], ["Ta", 0.1819, 0.0549, 0.9692], ["Ta", 0.7599, 0.2121, 0.3882], ["O", 0.2361, 0.0572, 0.6785], ["O", 0.5232, 0.1422, 0.0671], ["O", 0.5163, 0.6095, 0.9615], ["O", 0.8469, 0.3434, 0.7112], ["Ta", 0.5699, 0.0875, 0.9076], ["O", 0.627, 0.1266, 0.4168], ["O", 0.4578, 0.524, 0.1588], ["Ti", 0.7791, 0.2988, 0.065], ["O", 0.0473, 0.9787, 0.5536], ["O", 0.6663, 0.4116, 0.035], ["O", 0.633, 0.9399, 0.973], ["O", 0.2066, 0.3234, 0.4317], ["Ta", 0.3513, 0.2709, 0.3788], ["O", 0.2393, 0.658, 0.1014], ["O", 0.4888, 0.948, 0.223], ["O", 0.2561, 0.9062, 0.8747], ["O", 0.0281, 0.3343, 0.26], ["O", 0.3745, 0.2747, 0.2136], ["O", 0.4392, 0.0195, 0.8515], ["O", 0.6904, 0.8687, 0.6453], ["O", 0.4523, 0.3636, 0.4484], ["O", 0.8775, 0.4144, 0.1092], ["O", 0.4192, 0.7531, 0.364], ["O", 0.0747, 0.0531, 0.8532], ["O", 0.4538, 0.8045, 0.734], ["O", 0.095, 0.446, 0.0643]]}, "run_times": ["r²SCAN and HSE06 on the channel's crystal in our DFT code (4 atoms): 11 s on 16 vCPUs (Intel Xeon).", "melt, quench and vibrations of the glass with PET-MAD, 6 runs (100 atoms): 1,506 to 2,053 s each on 4 vCPUs (AMD EPYC).", "r²SCAN relaxation of the glass in our DFT code, 6 runs (100 atoms): 267 to 587 s each on 16 vCPUs (AMD EPYC, Intel Xeon).", "levels of the glass in our DFT code, once with HSE06 and twice with dielectric-dependent PBE0, 6 runs (100 atoms): 223 to 721 s each on 16 vCPUs (AMD EPYC, Intel Xeon).", "melt and quench of the insulator on the channel with PET-MAD, 10 runs (277 atoms): 678 to 1,717 s each on 16 vCPUs (AMD EPYC, Intel Xeon).", "r²SCAN relaxation of the stack in our DFT code, 10 runs (367 atoms): 344 to 980 s each on 16 vCPUs (AMD EPYC, Intel Xeon)."]}